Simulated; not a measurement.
{"formula": "Cs2Y2PaSe6", "space_group": "C2/m", "property": "effective masses", "method": {"name": "r²SCAN+rVV10 without spin–orbit coupling or phonons, as the bare bands' conductivity masses, averaged over each edge's carriers at 300 K", "program": "The DFT code and BoltzTraP2 26.3.1", "known_error": "We have no test on magnets or on bands as narrow as its holes', whose masses depend strongly on the functional, and whose real carriers often hop as small polarons."}, "notes": ["A carrier's mass is the harmonic mean over directions.", "The distance to the next band is the least at one k-point, among the states within 0.1 eV of the edge.", "A density-of-states mass is that of one band with both spins which would hold as many carriers.", "The moments are held in their order, which a real crystal may have lost at 300 K. Another order, even of nearly the same energy, can halve or double a heavy mass.", "Values are capped at 50 mₑ. A heavier mass is only rough, and the interpolation's noise can make it far too light.", "In reality an actinide's 5f bands are much changed by spin–orbit coupling and by correlation, which are left out, so the figures for any edge that is made of them are only a rough guide.", "Coordinates of k are in the reciprocal axes of the conventional cell.", "The remaining notes are on the crystal's structure and ground state.", "Few compounds of Pa have been made, so a missing competing phase is likelier than usual.", "A partly filled 5f shell has several states in r²SCAN, and a calculation can end in one that is up to 0.1 eV per atom above the lowest, with another gap and another ranking of the magnetic orders.", "r²SCAN puts the filled 5f levels of protactinium too high and the empty ones too low, so the real gap may be much wider than r²SCAN's.", "With spin–orbit coupling a gap in r²SCAN+rVV10 is usually too narrow, so it needn't be nearer the real one than the gap without.", "r²SCAN+rVV10 can choose the wrong magnetic order, or give one to a crystal that really has none."], "caution": "Some of these results are doubtful; see the notes after them.", "structure": {"cell": {"a": 7.223, "b": 12.523, "c": 8.823, "beta": 106}, "sites": [["Cs", "4g", 0, 0.1676, 0], ["Y", "4h", 0, 0.3334, 0.5], ["Pa", "2c", 0, 0, 0.5], ["Se", "4i", 0.2709, 0, 0.3152], ["Se", "8j", 0.2285, 0.166, 0.6848]], "relaxed_in": "r²SCAN+rVV10", "starting_structure": "a calculated one from the Alexandria database"}, "values": {"electron_mass_mₑ": 1.7, "electron_masses_by_direction_mₑ": {"at 2° from the normal to the bc plane": 1.5, "along b": 1.7, "at 2° from c": 2.0}, "electron_density_of_states_mass_mₑ": 1.9, "effective_density_of_conduction_states_at_300_K_per_cm3": 6.8e+19, "conduction_bottom_at": "zone-boundary point k = (0, 1, 0)", "distance_to_the_next_conduction_band_of_its_spin_eV": 0.0, "distance_to_the_conduction_bottom_of_the_other_spin_eV": 0.1, "hole_mass_mₑ": "over 50", "hole_masses_by_direction_mₑ": {"along a": "over 50", "along b": "over 50", "normal to the ab plane": "over 50"}, "hole_density_of_states_mass_mₑ": 14, "effective_density_of_valence_states_at_300_K_per_cm3": 1.3e+21, "valence_top_at": "Γ", "distance_to_the_next_valence_band_of_its_spin_eV": 1.83, "distance_to_the_valence_top_of_the_other_spin_eV": 1.74}, "ground_state": {"method": "r²SCAN+rVV10", "program": "dft", "energy_above_hull_meV_per_atom": 0, "magnetic_order": "ferromagnetic", "kind_of_order_is_decided_in_this_method": false}, "notes_on_the_results": {"notes": ["Holes, whose edge lies at Γ: 69 mₑ along a, 110 along b and 1900 normal to the ab plane, with a harmonic mean of 120. Their density-of-states mass, that of one band with both spins which would hold as many carriers as all their valleys do, is 13.7 mₑ. At the edge's own wavevector, the next band of its spin lies 1.83 eV lower. Among the states within 0.1 eV of the edge, that vertical distance is no smaller. The other spin's edge lies about 1.74 eV lower.", "HSE06 puts the valence top at zone-boundary point k = (0, 1, 0), so the holes' masses may differ from these.", "The gap of these bands, 0.77 eV, is well under HSE06's, 2.11, so their edges may be other states than the real ones, or have other shapes.", "The remaining notes are on the crystal's structure and ground state.", "The ground state's moments on protactinium are the spins alone, without the orbital moments that spin–orbit coupling brings. The real moments on protactinium, and their order, may be quite different, or they may vanish.", "The magnetic order is undecided, since the lowest states are too close to rank with confidence. The spins lie 7.2 Å or more apart and hardly couple, so they would be paramagnetic at all but the lowest temperatures."]}, "run_times": {"this_property": ["r²SCAN+rVV10 single point with band energies, 5 runs (11 atoms, 100 k-points, spin-polarised): from 22 s (bands at 55 k-points) to 51 s (bands at 264 k-points) on 16 vCPUs, summing to 3.0 min.", "BoltzTraP2, band interpolation and Boltzmann transport (11 atoms, 10 bands, 573 irreducible k-points): 7 s on 4 vCPUs (AMD EPYC).", "Together these used 49 vCPU-minutes."]}}